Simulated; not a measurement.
{"formula": "Sr5Zr3F22", "space_group": "P2_12_12", "property": "large polarons", "method": {"name": "r²SCAN, by Fröhlich's model and Feynman's solution of it, from the band masses, the Born charges and the vibrations at Γ", "program": "dft", "known_error": "In our tests on six simple semiconductors and halides, the electrons' coupling lay within 20% of the value that follows from measurements in five (listed by Devreese, arXiv:cond-mat/0004497) and was half of it in CuCl (whose measured phonon we took from memory), and holes, edges of d or f bands and compounds of Pb, Bi or Po weren't tested."}, "notes": ["Masses are in electron masses, at the polar phonons' energy from each band edge, and α is the Fröhlich coupling. The model leaves out short-range forces, which can trap a carrier whatever its α.", "Here k is in the reciprocal vectors of the cell that is given.", "The remaining notes are on the crystal's structure and ground state.", "The gap of a halide in r²SCAN is typically 25 to 35% too narrow, by our tests."], "caution": "Some of these results are doubtful; see the notes after them.", "structure": {"cell": {"a": 7.643, "b": 10.334, "c": 10.256}, "sites": [["Sr", "2a", 0, 0, 0.0216], ["Sr", "2a", 0, 0, 0.461], ["Sr", "2b", 0, 0.5, 0.9371], ["Sr", "4c", 0.2358, 0.7058, 0.2529], ["Zr", "2b", 0, 0.5, 0.5386], ["Zr", "4c", 0.2463, 0.788, 0.7751], ["F", "4c", 0.0112, 0.7987, 0.8759], ["F", "4c", 0.0281, 0.3425, 0.1237], ["F", "4c", 0.0639, 0.158, 0.2923], ["F", "4c", 0.0672, 0.8471, 0.635], ["F", "4c", 0.088, 0.3895, 0.3702], ["F", "4c", 0.0906, 0.6104, 0.7073], ["F", "4c", 0.2121, 0.3916, 0.6005], ["F", "4c", 0.2139, 0.6069, 0.4735], ["F", "4c", 0.2163, 0.9832, 0.8313], ["F", "4c", 0.2369, 0.8873, 0.1143], ["F", "4c", 0.2409, 0.1541, 0.0737]], "relaxed_in": "r²SCAN", "starting_structure": "a measured one from the Crystallography Open Database"}, "values": {"electron_frohlich_coupling": null, "electron_polaron_binding_meV": null, "electron_polaron_mass_m_e": null, "hole_frohlich_coupling": 22.4, "hole_polaron_binding_meV": null, "hole_polaron_mass_m_e": null, "mean_longitudinal_polar_phonon_meV": 47}, "ground_state": {"method": "r²SCAN", "program": "dft", "energy_above_hull_meV_per_atom": 0, "magnetic_order": "none"}, "notes_on_the_results": {"notes": ["ε∞ is 2.42 and ε₀ is 10.4, and 1/ε∞ − 1/ε₀, as a mean over directions, is 0.316. The longitudinal polar modes that screen most lie between 21 and 69 meV. One mean stands for them only roughly.", "Electrons, at the zone-boundary point k = (0, 0, 0.5): their bands are flat in some direction, so they have no mass, and the model doesn't apply.", "Holes, at the zone-boundary point k = (0, 0, 0.5): the conductivity mass is 13, and α uses ⟨√m⟩² = 16. Summed over the polar modes, α is 22.40, and with a mean phonon of 47 meV the length √(ħ/2mω) is 2.2 Å. The polaron is bound by 2640 meV, and its mass is 120000. With the band's anisotropy, the coupling is taken to add to the polaron's mass as α = 26.59 would in a round band. By direction and band, the masses run from about 6.5 to 47 or more, so one mass stands for them only roughly. The polaron's binding and mass count as no value, since so strongly coupled a carrier may well trap itself and hop, which a large polaron's model doesn't describe."]}, "run_times": {"this_property": ["r²SCAN DFPT Γ-point phonons, permittivity and Born charges with their ground state (60 atoms, 3×3×3 k-mesh, further k-points of its own for the field's response): 20 min on 16 vCPUs (Intel Xeon).", "r²SCAN single point with band energies (60 atoms, 3×3×3 k-mesh, bands at 56 k-points): 2.2 min on 16 vCPUs (Intel Xeon).", "Together these used 5.9 vCPU-hours."]}}